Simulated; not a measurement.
{"formula": "Li2Y2US6", "space_group": "C2/m", "property": "refractive index and optical absorption", "method": {"name": "r²SCAN by independent particles, moved to HSE06's gap, without excitons, local fields, phonons or spin–orbit coupling", "program": "dft", "known_error": "We have no test on magnets, and in our tests on 54 other crystals with direct gaps over 1.2 eV, it missed the refractive index measured below the gap by 3% on average."}, "notes": ["Spin–orbit coupling, which is left out, splits a partly filled f shell, and may change the gap and this spectrum markedly.", "The onsets share the error of HSE06's gap. We have no test on such magnets, and in our tests on four magnetic dioxides of actinides HSE06 missed the measured gap by 0.3 eV on average.", "The remaining notes are on the crystal's structure and ground state.", "A partly filled 5f shell has several states in r²SCAN, and a calculation can end in one that is up to 0.1 eV per atom above the lowest, with another gap and another ranking of the magnetic orders.", "The ground state's moments on uranium are the spins alone, without the orbital moments that spin–orbit coupling brings. The real moments on uranium, and their order, may be quite different, or they may vanish.", "r²SCAN puts the filled 5f levels of uranium too high and the empty ones too low, so the real gap may be much wider than r²SCAN's.", "With spin–orbit coupling a gap in r²SCAN is usually too narrow, so it needn't be nearer the real one than the gap without.", "r²SCAN can choose the wrong magnetic order, or give one to a crystal that really has none."], "caution": "The crystal's structure or ground state is in some doubt; see the notes after the results.", "structure": {"cell": {"a": 6.865, "b": 11.923, "c": 6.521, "beta": 110.03}, "sites": [["Li", "4g", 0, 0.1721, 0], ["Y", "4h", 0, 0.3347, 0.5], ["U", "2c", 0, 0, 0.5], ["S", "4i", 0.2445, 0, 0.2576], ["S", "8j", 0.2406, 0.1692, 0.7435]], "relaxed_in": "r²SCAN", "starting_structure": "a calculated one from the Alexandria database"}, "values": {"refractive_index_at_long_wavelengths": 2.22, "electronic_permittivity": 4.93, "refractive_index_at_589_nm": 2.31, "refractive_index_at_589_nm_by_polarisation": {"perpendicular to the ab plane": 2.19, "at 11° from a": 2.36, "at 11° from b": 2.36}, "birefringence_at_long_wavelengths": 0.143, "birefringence_at_589_nm": 0.171, "abbe_number": 17, "onset_of_direct_absorption_at_1_per_μm_eV": 2.76, "onset_above_band_gap_eV": 0.04, "onset_of_direct_absorption_at_10_per_μm_eV": 4.36, "direct_absorption_at_589_nm_per_μm": 0, "efficiency_of_an_ideal_solar_cell_0.5_μm_thick_by_direct_absorption_percent": 5.2}, "ground_state": {"method": "r²SCAN", "program": "dft", "energy_above_hull_meV_per_atom": 31, "magnetic_order": "antiferromagnetic", "kind_of_order_is_decided_in_this_method": false}, "notes_on_the_results": {"notes": ["Every transition is moved up by 1.80 eV, which makes the least direct gap 2.75 eV, as in HSE06. The band gap in HSE06 is 2.73 eV, and without phonons nothing is absorbed between the two.", "The transition across r²SCAN's least direct gap is forbidden or nearly so: its Kane energy 2|p|²/m is under 0.01 eV. The first transition at that point whose mean Kane energy is 1 eV or more lies 2.93 eV higher.", "Some polarisation reaches 1 per μm at 2.75 eV, and at 3.40 eV all of them do, a spread of 0.65 eV. The first polarisation lies at 14° from a and the last at 32° from c, 72° apart. In between, the strongest absorption falls back to 0.17 per μm, at 2.96 eV.", "Up to 10 eV, the mean ε₂, smoothed by 0.1 eV, has peaks of 0.70 at 3.6 eV, 6.5 at 6.1 eV and 9.3 at 8.5 eV.", "Sunlight (AM1.5G) offers 3.8 mA/cm² above the band gap of 2.73 eV, of which a film 500 nm thick on a mirror, with no reflection at its front, absorbs 2.3. With only the radiative loss of a perfect absorber with that gap, a film's efficiency would be 5.2%. That is as uncertain as the absorption near the edge.", "The shift exceeds the gap that it corrects, so the strength of the absorption near the edge is uncertain. Where that absorption is strong, the index is uncertain too, even at long wavelengths. In a magnet one shift for all transitions is crude, and those within an ion's own shell, which colour many such crystals, are missing. Its magnetic order, with its orbitals, has less symmetry than the given structure, and so adds to any difference between polarisations. Domains, or warmth, would average that part out. With uranium, spin–orbit coupling could lower the edge by anything from almost nothing to about 1.2 eV, and no value from this spectrum is corrected for that. If p, d or f levels of uranium form a band edge, spin–orbit coupling mixes them, which can brighten a weak or forbidden transition, though not one that parity forbids, and can shrink the spread between polarisations. r²SCAN misplaces the f levels of uranium, so the transitions from or to them are unreliable.", "The remaining notes are on the crystal's structure and ground state.", "The magnetic order is undecided, since the lowest states are too close to rank with confidence.", "The gap depends on the order: in r²SCAN and on the same k-points, another state, with a net moment of 2.0 μB per formula unit, has a gap that is 0.13 eV narrower.", "In its magnetic order, a distortion strains the crystal by up to 0.2% and shifts atoms by up to 0.01 Å, which is averaged out in the structure that is given."]}, "run_times": {"this_property": ["HSE06 single point with band energies, 2 runs (22 atoms, 18 k-points, bands at 8 k-points, spin-polarised): 14 to 15 min each on 32 vCPUs (Intel Xeon).", "PBEsol+U single point, 2 runs (22 atoms, 8 k-points, spin-polarised): 23 s to 6.2 min each on 4 vCPUs (Intel Xeon).", "PBEsol+U search for the lowest filling of the orbitals (22 atoms, 8 k-points, spin-polarised, light settings): 3.6 min on 4 vCPUs (Intel Xeon).", "r²SCAN single point with independent-particle optics, 2 runs (22 atoms, 90 k-points, spin-polarised): 8.8 min (1 k-point for the optics, 76 empty bands) and 41 min (138 empty bands, k·p interpolation between the k-points) on 32 vCPUs (Intel Xeon).", "Together these used 42 vCPU-hours."]}}